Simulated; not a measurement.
{"material": "amorphous Hf₆₀Zr₁₈Si₁₃Y₉ oxide", "family": "amorphous high-κ oxides", "design": {"base": "Hf", "second": "Si", "second_percent": 13, "third": "Y", "third_percent": 9, "fourth": "Zr", "fourth_percent": 18, "nitrogen": 0}, "nominal_atomic_percent": {"Hf": 20.3, "O": 66.16, "Si": 4.4, "Y": 3.05, "Zr": 6.09}, "method": "One cell of this glass, which learned potentials quenched from the melt and DFT then relaxed. One cell's values scatter about the glass's. Springs kept the hot anions from pairing. So fast a quench leaves more disorder than a real glass has, and the composition may really crystallise or unmix. VASP then calculated the cells in r²SCAN+rVV10 at one k-point, without spin. A cell counts as relaxed if no force is over 0.15 eV/Å. A learned potential proposes how the ions follow a strain or a field, and directions in which it slides are pinned. That can leave one cell's modulus a fifth too high. The moduli are Voigt's averages, an upper bound. Neighbours are counted within 1.32 times the cation's usual distance to its three nearest anions, and their means are over the cations. The mean bond length averages each kind of bond's median. The formation energy is from the elements' crystals and molecules, whose runs had their own cutoff and k-meshes, with no correction. The electrons' responses are plain r²SCAN's. The spectrum is of independent electrons on a finer mesh, with the empty bands raised by HSE06's shift. Tauc's line is fitted where α is 30,000 to 200,000 per cm, and no gap is given where it ends well below the cells' lowest transitions. The index is at 633 nm, from ε∞ in a finite field, with that spectrum's dispersion.", "check_against_measurements": {"summary": "Against measurements on dense films and bulk glasses of oxides and oxynitrides, this method's mean error, and its root-mean-square error in a change, were: density 1% low and 5% (45 cases); Young's modulus 18% low and 21% (29 cases); index 1% high and 3% (34 cases); dielectric constant κ 3% low and 37% (76 cases); Tauc gap 13% low and 23% (31 cases, and 1 with no value). Over amorphous materials of all sorts, they were 1% high and 2% for 50 bond lengths, and 1% high and 13% for 53 coordination numbers. No formation energy or thermal conductivity was compared.", "properties": {"density": {"bar": "met", "least_change_taken_as_resolved": "12%"}, "Young's modulus": {"bar": "missed, with an error in a change of 21% (23% among films), against a bar of 11% and 64% for predicting no change", "least_change_taken_as_resolved": "26%"}, "refractive index": {"bar": "missed, with an error in a change of 4.1% among films, against a bar of 3.5% and 19% for predicting no change", "least_change_taken_as_resolved": "7%"}, "dielectric constant κ": {"bar": "missed, with an error in a change of 37% (45% among films), against a bar of 15% and 90% for predicting no change", "least_change_taken_as_resolved": "57%"}, "Tauc gap": {"bar": "missed, with an error in a change of 23%, against a bar of 9% and 39% for predicting no change", "least_change_taken_as_resolved": "26%"}, "mean bond length": {"bar": "missed, with an error in a change of 2.7% among films, against a bar of 2% and 22% for predicting no change", "least_change_taken_as_resolved": "4%"}, "mean coordination number": {"bar": "missed, with an error in a change of 13% (15% among films), against a bar of 10% and 69% for predicting no change", "least_change_taken_as_resolved": "17%"}}}, "atoms_in_the_cell": {"Hf": 20, "O": 66, "Si": 4, "Y": 4, "Zr": 6}, "density_g_per_cm3": 7.592, "youngs_modulus_gpa": 139.814, "mean_coordination": 6.265, "mean_bond_length_angstrom": 2.098, "formation_energy_ev_per_atom": -3.636, "bulk_modulus_gpa": 113.137, "shear_modulus_gpa": 54.022, "failures": [], "structure_from_the_learned_potential": {"cubic_cell_side_angstrom": 10.746, "positions_angstrom": {"Hf": [[5.387, 3.524, 4.184], [8.339, 8.659, 3.823], [6.252, 10.371, 9.461], [6.329, 5.886, 9.845], [0.668, 8.33, 7.72], [8.839, 3.916, 4.784], [4.028, 3.082, 8.902], [3.849, 0.753, 3.915], [6.948, 2.621, 10.709], [1.583, 10.676, 0.019], [7.701, 8.33, 7.095], [1.117, 7.794, 2.291], [5.276, 5.458, 6.945], [6.706, 0.317, 2.628], [9.021, 5.704, 8.481], [0.184, 0.106, 3.404], [7.494, 2.917, 7.49], [3.338, 5.564, 3.328], [10.446, 2.891, 8.993], [9.195, 0.394, 6.02]], "O": [[6.529, 1.601, 8.869], [2.069, 9.777, 9.006], [8.214, 7.08, 2.445], [10.527, 3.345, 0.428], [9.281, 1.73, 7.813], [9.541, 5.855, 4.682], [2.924, 1.279, 5.763], [8.34, 6.581, 10.203], [2.388, 3.997, 9.519], [7.081, 6.373, 7.885], [4.949, 4.694, 2.519], [4.43, 2.222, 2.526], [2.144, 9.308, 1.4], [3.177, 3.724, 4.344], [10.665, 0.897, 1.523], [7.145, 7.425, 5.371], [0.972, 4.638, 5.668], [3.534, 1.258, 8.439], [8.041, 10.334, 7.608], [10.155, 8.935, 2.59], [2.228, 9.182, 6.604], [0.615, 1.152, 9.422], [8.402, 3.779, 9.254], [5.211, 7.226, 2.964], [10.466, 9.472, 10.463], [9.106, 9.049, 5.683], [6.59, 9.553, 4.182], [10.673, 10.247, 7.551], [1.92, 1.244, 3.393], [6.236, 3.764, 6.107], [4.743, 2.995, 0.091], [4.654, 9.469, 10.182], [4.59, 6.281, 8.948], [7.928, 9.417, 9.999], [0.018, 6.948, 0.893], [5.754, 1.475, 4.323], [7.774, 9.532, 1.9], [6.405, 0.776, 0.598], [8.228, 2.301, 1.771], [3.93, 9.646, 4.855], [0.326, 0.786, 5.39], [4.897, 5.548, 4.898], [1.124, 6.095, 3.53], [4.82, 10.327, 2.476], [2.758, 6.683, 1.6], [8.924, 0.134, 3.917], [5.933, 4.063, 8.68], [10.406, 3.001, 4.027], [3.052, 7.406, 4.427], [1.346, 9.24, 4.054], [0.763, 7.056, 6.123], [3.735, 4.211, 7.207], [0.069, 4.952, 8.936], [8.973, 1.562, 10.334], [2.726, 1.442, 0.595], [2.608, 3.96, 1.647], [1.097, 2.641, 7.308], [7.257, 4.288, 3.588], [5.894, 7.051, 0.599], [8.16, 2.127, 5.656], [1.851, 7.103, 8.696], [4.489, 7.318, 6.595], [6.851, 4.569, 0.6], [5.932, 9.081, 7.889], [9.488, 7.638, 7.97], [8.846, 4.41, 6.844]], "Si": [[0.355, 5.967, 4.969], [9.663, 2.081, 1.028], [2.535, 8.809, 5.051], [3.555, 2.684, 1.243]], "Y": [[1.868, 5.169, 7.619], [1.311, 5.108, 0.346], [3.844, 8.311, 8.436], [4.328, 8.494, 1.343]], "Zr": [[5.251, 7.954, 4.801], [1.465, 2.686, 5.017], [1.889, 0.676, 7.466], [6.627, 5.827, 2.198], [9.436, 10.663, 9.156], [8.973, 8.216, 0.717]]}}, "structure_relaxed_by_dft": {"cubic_cell_side_angstrom": 10.725, "positions_angstrom": {"Hf": [[5.376, 3.521, 4.173], [8.324, 8.627, 3.815], [6.214, 10.369, 9.453], [6.316, 5.867, 9.825], [0.678, 8.333, 7.795], [8.831, 3.913, 4.769], [4.033, 3.059, 8.867], [3.852, 0.741, 3.901], [6.945, 2.622, 10.683], [1.581, 10.661, 0.022], [7.687, 8.317, 7.087], [1.105, 7.785, 2.3], [5.276, 5.452, 6.925], [6.726, 0.324, 2.636], [9.013, 5.689, 8.461], [0.188, 0.11, 3.394], [7.483, 2.913, 7.469], [3.329, 5.556, 3.305], [10.453, 2.887, 8.96], [9.179, 0.397, 6.01]], "O": [[6.508, 1.61, 8.849], [2.053, 9.741, 8.985], [8.199, 7.06, 2.438], [10.517, 3.343, 0.418], [9.265, 1.732, 7.79], [9.516, 5.869, 4.682], [2.922, 1.271, 5.742], [8.316, 6.569, 10.177], [2.377, 3.952, 9.483], [7.07, 6.361, 7.865], [4.941, 4.678, 2.503], [4.423, 2.229, 2.526], [2.124, 9.321, 1.435], [3.168, 3.724, 4.333], [10.652, 0.875, 1.495], [7.126, 7.401, 5.364], [0.944, 4.618, 5.674], [3.541, 1.225, 8.413], [8.012, 10.325, 7.589], [10.122, 8.925, 2.572], [2.217, 9.15, 6.615], [0.612, 1.142, 9.404], [8.386, 3.776, 9.23], [5.185, 7.201, 2.957], [10.455, 9.427, 10.384], [9.076, 9.039, 5.675], [6.576, 9.532, 4.181], [10.641, 10.231, 7.529], [1.921, 1.23, 3.373], [6.238, 3.766, 6.085], [4.743, 3.003, 0.084], [4.618, 9.463, 10.171], [4.574, 6.244, 8.909], [7.891, 9.4, 9.974], [0.009, 6.937, 0.891], [5.748, 1.465, 4.316], [7.747, 9.499, 1.893], [6.4, 0.776, 0.595], [8.219, 2.287, 1.785], [3.902, 9.616, 4.84], [0.328, 0.784, 5.376], [4.884, 5.537, 4.877], [1.118, 6.096, 3.545], [4.825, 10.311, 2.47], [2.747, 6.69, 1.596], [8.896, 0.138, 3.898], [5.928, 4.053, 8.653], [10.391, 2.989, 3.992], [3.041, 7.379, 4.419], [1.306, 9.2, 4.076], [0.781, 7.033, 6.169], [3.741, 4.184, 7.177], [0.083, 4.95, 8.909], [8.955, 1.571, 10.316], [2.729, 1.449, 0.585], [2.61, 3.98, 1.633], [1.099, 2.627, 7.287], [7.248, 4.284, 3.58], [5.878, 7.039, 0.593], [8.155, 2.135, 5.629], [1.85, 7.069, 8.762], [4.458, 7.302, 6.577], [6.852, 4.556, 0.6], [5.923, 9.047, 7.894], [9.474, 7.622, 7.96], [8.836, 4.405, 6.827]], "Si": [[0.354, 5.97, 4.992], [9.656, 2.083, 1.028], [2.511, 8.772, 5.057], [3.554, 2.696, 1.237]], "Y": [[1.892, 5.176, 7.606], [1.313, 5.131, 0.317], [3.84, 8.284, 8.428], [4.314, 8.487, 1.351]], "Zr": [[5.236, 7.938, 4.788], [1.47, 2.684, 5.003], [1.886, 0.662, 7.438], [6.613, 5.81, 2.198], [9.396, 10.653, 9.134], [8.946, 8.19, 0.706]]}}, "run_times": ["melt and quench on the learned potential PET-MAD-S 1.6 (with VASP's single points, to correct its pressure), 6 runs (98 to 101 atoms): 2,807 to 19,269 s each on 4 vCPUs (AMD EPYC, Intel Xeon).", "r²SCAN+rVV10 relaxation in VASP, 6 runs (98 to 101 atoms): 360 to 1,795 s each on 16 vCPUs (AMD EPYC, Intel Xeon).", "r²SCAN response to a field in VASP, 4 runs (98 to 101 atoms): 1,513 to 4,222 s each on 16 vCPUs (AMD EPYC, Intel Xeon).", "r²SCAN+rVV10 force constants in VASP, 4 runs (98 to 101 atoms): 752 to 935 s each on 16 vCPUs (AMD EPYC).", "r²SCAN+rVV10 elastic constants in VASP, 6 runs (98 to 101 atoms): 831 to 1,320 s each on 16 vCPUs (AMD EPYC, Intel Xeon).", "HSE06 levels in VASP, 4 runs (98 to 101 atoms): 311 to 332 s each on 16 vCPUs (AMD EPYC).", "r²SCAN optical spectrum in VASP, 4 runs (98 to 101 atoms): 689 to 883 s each on 16 vCPUs (AMD EPYC, Intel Xeon).", "r²SCAN response to a field in VASP (again, by damped steps, as the Born charges had missed their sum rule) (98 atoms): 3,789 s on 16 vCPUs (AMD EPYC)."]}